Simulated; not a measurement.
{"formula": "Sr5Si2N6", "space_group": "C2/c", "property": "surface energy and band edges", "of": {"face": "(3 0 -1)", "terminations": ["0.5 Sr (out of SrN2), with 0.5 Sr (out of Sr3Si2N2) at 0.22 Å, N (out of SrN2) at 0.45 Å, Sr (out of SrN2) at 1.68 Å, half a plane of Sr3Si2N2 at 1.91 Å, 2 N (out of SrN2) at 2.14 Å, SrN (out of SrN2) at 3.37 Å, Sr3Si2N2 at 3.59 Å, Sr0.5N2 (out of SrN2) at 3.82 Å and SrN2 at 5.05 Å beneath it as cut", "0.5 Sr (out of SrN2), with N (out of SrN2) at 0.45 Å, Sr (out of SrN2) at 1.68 Å, half a plane of Sr3Si2N2 at 1.91 Å, 2 N (out of SrN2) at 2.14 Å, SrN (out of SrN2) at 3.37 Å, Sr2.5Si2N2 (out of Sr3Si2N2) at 3.59 Å, Sr0.5N2 (out of SrN2) at 3.82 Å and SrN2 at 5.05 Å beneath it as cut"]}, "method": {"name": "r²SCAN on a slab", "program": "dft"}, "notes": ["The cut isn't flat, but goes round some atoms.", "The cut breaks 21.9 Sr–N (2.48 to 3.10 Å) bonds per nm², for the two new faces together.", "The slab's two sides differ, so its energy and stress are their means, and any pair of numbers is in the order of the terminations.", "The slab is bare and stoichiometric. A learned potential (PET-OMat) chose its cut and starting positions, from which r²SCAN relaxed it, with its middle held.", "The remaining notes are on the crystal's structure and ground state.", "The gap in r²SCAN is typically 20 to 30% too narrow, by our tests."], "caution": "Some of these results are doubtful; see the notes after them.", "values": {"mean_surface_energy_J_per_m2": null, "ionisation_energy_eV": null, "electron_affinity_eV": null}, "structure": {"cell": {"a": 10.138, "b": 6.47, "c": 13.371, "beta": 100.31}, "sites": [["Sr", "4e", 0, 0.1136, 0.25], ["Sr", "8f", 0.0596, 0.2359, 0.9955], ["Sr", "8f", 0.155, 0.4233, 0.7145], ["Si", "8f", 0.2247, 0.3649, 0.4258], ["N", "8f", 0.0653, 0.4485, 0.3745], ["N", "8f", 0.1525, 0.055, 0.6437], ["N", "8f", 0.2226, 0.083, 0.4416]], "relaxed_in": "r²SCAN", "starting_structure": "a calculated one from the Materials Project", "slab": {"atoms": 182, "thickness_A": 11.8, "surface_cell": {"a": 6.47, "b": 39.58, "gamma": 90.0}}}, "ground_state": {"method": "r²SCAN", "program": "dft", "energy_above_hull_meV_per_atom": 0, "magnetic_order": "none"}, "notes_on_the_results": {"notes": ["More than 3.5 Å below the face, neighbouring atoms move 0.7 Å against each other as the slab relaxes, so it may no longer be a piece of this crystal. So its figures are unreliable, and none is given as a value.", "The remaining notes are on the crystal's structure and ground state.", "Learned potentials relaxed some other structures of this formula and put them higher, and DFT didn't calculate them, so one may still be lower."], "on_the_method": {"known_error": "None applies, since it gives no value."}}, "run_times": {"this_property": ["The learned potential PET-OMat, first guess at the structure, which DFT may not use (26 atoms): 10 s on 4 vCPUs (AMD EPYC).", "The learned potential PET-OMat, screening and relaxations of candidate slabs, 5 runs: from 14 s (at most 128 atoms) to 12 min (at most 128 atoms, 13 faces) on 16 vCPUs (AMD EPYC), summing to 27 min.", "r²SCAN relaxation in a fixed cell, 5 runs (cell with vacuum): from 24 s (52 atoms, 6 k-points, 5 steps) to 7.9 min (182 atoms, 6 k-points, 5 steps) on 16 vCPUs, summing to 17 min.", "r²SCAN relaxation in a fixed cell (52 atoms, 6 k-points, cell with vacuum, 6 steps): 62 s on 4 vCPUs (Intel Xeon 6975P-C).", "r²SCAN single point, 4 runs: from 43 s (26 atoms, 105 k-points) to 3.5 min (52 atoms, 15 k-points, cell with vacuum) on 4 vCPUs, summing to 7.2 min.", "r²SCAN single point, 7 runs: from 15 s (26 atoms, 60 k-points) to 6.6 min (260 atoms, 4 k-points, cell with vacuum) on 16 vCPUs (AMD EPYC), summing to 12 min.", "r²SCAN single point, 2 runs (18 k-points, cell with vacuum): 8.3 min (182 atoms) and 18 min (260 atoms) on 32 vCPUs.", "r²SCAN single point with band energies, 2 runs (78 atoms, 15 k-points, bands at 17 k-points, cell with vacuum): 82 to 90 s each on 16 vCPUs (AMD EPYC).", "r²SCAN single point with band energies, 2 runs (26 atoms, bands at 1 k-point): 16 s (24 k-points) and 17 s (30 k-points) on 4 vCPUs (AMD EPYC).", "HSE06 single point with band energies (26 atoms, 30 k-points, bands at 1 k-point): 32 s on 16 vCPUs (AMD EPYC).", "HSE06 single point, 2 runs (52 atoms, 6 k-points, cell with vacuum): 1.9 to 2.5 min each on 16 vCPUs (AMD EPYC).", "Together these used 31 vCPU-hours.", "These runs were for 3 cuts of its faces together."]}}